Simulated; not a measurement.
{"formula": "LaBO3", "space_group": "P2_1/m", "property": "point defect", "of": {"defect": "Zr on La's site"}, "method": {"name": "r²SCAN supercell at one k-point, searched from several starting structures in PBEsol, relaxed in VASP, given its energies by single points in our DFT code, corrected for its size, and set against HSE06's band edges", "program": "VASP 6.6.1 for the supercells' structures, with our DFT code for their energies, our DFT code for the band edges and the permittivity, and pydefect 0.10.1 for the correction", "known_error": "Twenty donors' levels were 0.15 eV from measured ones on average, but the seven deeper than 0.1 eV were 0.4 off and the worst 1.4; formation energies were 0.5 eV off for Schottky and Frenkel pairs, nearly all in halides, and a like calculation of neutral oxygen vacancies was 0.8 eV off. All those tests but the oxygen vacancies' had VASP's energies for the supercells, and not our DFT code's. The cells weren't relaxed again in our DFT code, which would usually change the energies only slightly. A capture's relaxation and emission peak are more sensitive to that."}, "notes": ["Charges from +2 to −3 were calculated, in a supercell of 60 atoms whose images lie 10.0 Å apart. There, at one mean-value k-point, away from Γ, VASP relaxed 25 defect structures with PBEsol, and then, with r²SCAN, the best at each charge that the defect held. A relaxation stops, often at its first step in the second functional, once it is predicted to gain under 4 meV more in the first or 8 meV in the second, and that gain is counted. One that runs out of steps may have up to 50 meV left. The size correction (after Kumagai and Oba) uses a static permittivity of 11.9 to 17.5 by axis.", "The remaining notes are on the crystal's structure and ground state.", "A real form can lie above another if it is made at high pressure or temperature. DFT can also misrank two forms, as r²SCAN puts rutile above anatase, and hcp Co above bcc.", "The gap in r²SCAN is typically 20 to 30% too narrow, by our tests."], "caution": "Some of these results are doubtful; see the notes after them.", "values": {"host_band_gap_eV": 6.25, "stable_charges": [1, 0, -1, -3], "further_charges_may_be_stable": true, "transition_levels": [{"charges": "+1/0", "above_valence_band_eV": 4.87, "below_conduction_band_eV": 1.38}, {"charges": "0/-1", "above_valence_band_eV": 5.37, "below_conduction_band_eV": 0.88}, {"charges": "-1/-3", "above_valence_band_eV": 5.52, "below_conduction_band_eV": 0.73}], "formation_energy_with_fermi_level_at_valence_band_top_eV": {"+1": -2.53, "0": 2.34, "-1": 7.71, "-2": 13.46, "-3": 18.75}, "formation_energy_with_fermi_level_in_mid_gap_eV": 0.6, "growth_for_these_energies": {"favours_the_defect": "most", "chemical_potentials_from_elements_at_0_K_eV": {"Zr": -2.72, "La": -3.65}, "in_equilibrium_with": ["solid ZrB₂ from the Materials Project", "solid ZrO₂ from the Materials Project", "solid La₂B₄O₉ from the Materials Project"]}, "unpaired_electrons": {"+1": 0, "0": 1, "-1": 2, "-3": 0}, "capture_of_a_carrier": {"charge_before": 0, "captures": "hole", "zero_phonon_line_eV": 4.87, "relaxation_energy_eV": 1.16, "mean_phonon_energy_meV": 76, "huang_rhys_factor": 15.1, "classical_barrier_to_nonradiative_capture_eV": 2.99, "emission_peak_if_radiative_eV": 3.72, "emission_width_at_300_K_eV": 0.74}}, "structure": {"cell": {"a": 4.188, "b": 5.09, "c": 6.339, "beta": 107.87}, "sites": [["La", "2e", 0.12, 0.25, 0.2756], ["B", "2e", 0.4974, 0.25, 0.753], ["O", "2e", 0.8264, 0.25, 0.8836], ["O", "4f", 0.3421, 0.0173, 0.6721]], "relaxed_in": "r²SCAN", "starting_structure": "a measured one from the Crystallography Open Database"}, "ground_state": {"method": "r²SCAN", "program": "our DFT code", "energy_above_hull_meV_per_atom": 16, "magnetic_order": "none"}, "notes_on_the_results": {"notes": ["Aligned by the mean electrostatic potential, HSE06's valence-band top lies 0.76 eV below r²SCAN's, and its conduction-band bottom 0.71 eV above r²SCAN's, whose gap is 4.78 eV with the supercell's settings. Unless it is said below, a deep level stays put while those edges move, so its depth changes by that edge's shift.", "The formation energies and levels are from single points in our DFT code with r²SCAN, at the same k-point, on the structures that VASP relaxed: the perfect cell's and the defect's at charges of +2, +1, 0, −1, −2 and −3. The elements' energies are our DFT code's too, as the chemical potentials are. The structures, the spins, the orbitals that decide which states count and the relaxation that follows a capture are VASP's. So are r²SCAN's own gap and band edges above, and the energy by which the perfect crystal traps a carrier, which therefore compares only roughly with the energies here.", "The level (−1/−3) takes more than one electron at once (negative U), and there the charge −2 lies 0.23 eV higher. It isn't clear whether one of its orbitals shifts with a band edge from r²SCAN to HSE06, which leaves its level (+2/+1) unsettled.", "At a charge of +1, it has 7 O at 2.12 to 2.38 Å, where La had 9 O at 2.41 to 2.77 Å (of which 2 O are now 3.48 to 3.54 Å away), and lies 0.3 Å off the site. At a charge of 0, with one unpaired electron and 90% of the atoms' spin on one Zr, it has 7 O at 2.21 to 2.45 Å, where La had 9 O at 2.41 to 2.77 Å (of which 2 O are now 3.39 to 3.44 Å away). At a charge of +2, with one unpaired electron and 61% of the atoms' spin on four O, it has 7 O at 2.10 to 2.32 Å, where La had 9 O at 2.41 to 2.77 Å (of which 2 O are now 3.54 Å away), and lies 0.3 Å off the site, and 5 O atoms have moved 0.6 to 0.7 Å off their sites. At a charge of −1, with two unpaired electrons and 82% of the atoms' spin on one Zr, it has 7 O at 2.34 to 2.49 Å and 1 B at 2.72 Å, where La had 9 O at 2.41 to 2.77 Å (of which 2 O are now 3.32 Å away), and lies 0.3 Å off the site. At a charge of −3, it has 4 O at 2.14 to 2.30 Å and 2 B at 2.41 to 2.44 Å, where La had 9 O at 2.41 to 2.77 Å (of which 5 O are now 2.97 to 3.58 Å away), and lies 0.7 Å off the site, and 2 O atoms have moved 0.8 to 1.0 Å off their sites.", "At a charge of 0 the defect can capture a hole from the valence-band top, which frees 4.87 eV. The atoms then move, by 2.7 amu^½ Å in mass-weighted distance, and give 1.16 eV to phonons, so the emission peaks at 3.72 eV. Of that relaxation, 0.48 eV is the correction for the cell's size, mostly for the ions' polarisation beyond it. The motion and its forces are only those within the cell. By the forces that set off that motion, the phonons' mean energy is 76 meV, and so the Huang–Rhys factor is 15. That makes the band 0.70 eV wide at half its height in the cold, and 0.74 eV at 300 K. The two states' parabolas cross 3.0 eV up, which is the classical barrier to capture without light. Any error in HSE06's gap passes into these energies. Stiff modes rule the phonons' mean energy, so the Huang–Rhys factor is a lower bound. This isn't the light of a transition within Zr's own d or f shells, which wasn't calculated. The hole is taken from its band's edge, though by this method it first traps itself in this crystal, by 0.56 eV, which would lower the zero-phonon line by as much. In our tests in GaN, this method's emission peaks were 0.15 to 0.9 eV too low.", "Where Zr has a partly filled d or f shell, its levels are less sure, since r²SCAN misplaces such a shell. Much of the conduction-band bottom lies on La, whose 4f levels r²SCAN misplaces, so the defect's levels are less sure than usual.", "At a charge of +2 the last hole lies on the host, is repelled by the defect, and is bound by less than the valence-band top moves from r²SCAN to HSE06, so that charge isn't counted. Whether a charge more positive than +1 is stable isn't known, since that turns on an energy that this method can't give.", "These numbers aren't settled, and are only for information. With the Fermi level at the valence-band top, the formation energy came out at −2.86 eV at a charge of +2. Counted from the valence-band top, the runs put the level (+2/+1) at 0.33 eV.", "O₂ is taken as no richer than at 1000 K and 1 bar, and all else is at 0 K. With the Fermi level less than 2.53 eV above the valence-band top its energy is below zero, so it would form until it had pushed the Fermi level back.", "The size correction reaches 1.6 eV, so the energy at a charge of −3 is less sure. Each charge's spin was chosen at a k-point that splits degenerate levels, and in PBEsol unless another came close there, so a higher one may be the true one. Only the nearest neighbours are listed, so longer bonds may be left out. HSE06 often makes so wide a gap too narrow, by a few tenths of an eV or, in the widest, by over 2 eV, so levels may lie further from one edge or both than is given, and one just inside the true gap may be missed. The edges' error also passes into the formation energies of charged states, and of those with a shallow or localised carrier.", "The remaining notes are on the crystal's structure and ground state.", "The crystal lies 16 meV per atom above another structure of this formula, a measured one (COD 2208746) in space group Pnma."]}, "run_times": {"this_property": ["Our DFT code, r²SCAN single point (10 atoms, 72 k-points): 7 s on 4 vCPUs (AMD EPYC).", "Our DFT code, HSE06 single point with band energies (10 atoms, 40 k-points, bands at 3 k-points): 35 s on 16 vCPUs (AMD EPYC).", "Our DFT code, r²SCAN single point with band energies (10 atoms, 144 k-points, bands at 4 k-points): 9 s on 4 vCPUs (AMD EPYC).", "Our DFT code, r²SCAN DFPT Γ-point phonons, permittivity and Born charges with their ground state (10 atoms, 72 k-points, further k-points of its own for the field's response): 13 s on 16 vCPUs (AMD EPYC).", "pydefect, finite-size charge corrections, 29 runs: 1 to 3 s each on 4 vCPUs (AMD EPYC), summing to 68 s.", "Our DFT code, r²SCAN single point, 7 runs (60 atoms, 1 k-point): from 22 s (charged cell) to 67 s (spin-polarised) on 4 vCPUs (Intel Xeon), summing to 5.0 min.", "Its runs, timed or not, include those on the perfect crystal, and any on an element, but not those behind its hull of competing phases."]}}